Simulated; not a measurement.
{"formula": "Cu6ZnGa2", "space_group": "C2/m", "property": "relaxed structure and formation energy", "method": {"name": "r²SCAN", "program": "dft", "known_error": "On alloys and other crystals with few anions or none in our tests, it missed measured formation enthalpies by 0.05 eV per atom and volumes by 1.5% on average. Its competing phases and elements may have used any of our builds. Put on one zero, their energies agreed within 0.13 meV per atom in nine of ten, but about one magnetic run in fifty ended in another state."}, "notes": ["A learned potential took the relaxation's first steps, and DFT finished it. No distortion of lower symmetry was looked for, except any that an order of spins or orbitals brings, so the crystal may be unstable against one.", "The hull is built from a list of measured and predicted phases of these elements, in the same method. Most of those were relaxed by a learned potential and then loosely by DFT, which in a few left the potential's cell as it was.", "In our tests the cohesive energies of 22 transition metals missed by 0.4 eV per atom on average, and a compound carries its elements' errors in proportion.", "The states at the Fermi level are averaged over about 0.1 eV.", "A label such as Cu1 counts that element's sites, in the structure's order.", "The formation energy is relative to fcc Cu, hcp Zn and α-Ga.", "Our list of phases has no other structure of this formula, so none was compared."], "structure": {"cell": {"a": 7.966, "b": 3.752, "c": 7.712, "beta": 105.41}, "sites": [["Cu", "4i", 0.0008, 0, 0.3354], ["Cu", "4i", 0.3349, 0, 0.1098], ["Cu", "4i", 0.3354, 0, 0.445], ["Zn", "2a", 0, 0, 0], ["Ga", "4i", 0.3262, 0, 0.7663]], "relaxed_in": "r²SCAN", "before_relaxation": {"source": "a calculated one from the Alexandria database", "space_group": "C2/m", "cell": {"a": 8.152, "b": 3.792, "c": 7.831, "beta": 106.65}, "sites": [["Cu", "4i", 0.0005, 0, 0.3357], ["Cu", "4i", 0.3349, 0, 0.1094], ["Cu", "4i", 0.3354, 0, 0.4451], ["Zn", "2a", 0, 0, 0], ["Ga", "4i", 0.3255, 0, 0.7658]]}}, "values": {"formation_energy_eV_per_atom": -0.084, "energy_above_hull_meV_per_atom": 28, "cohesive_energy_eV_per_atom": 3.48, "band_gap_eV": 0.0, "states_at_fermi_level_per_eV_per_atom": 0.26, "unenhanced_sommerfeld_coefficient_mJ_per_K2_per_mol_of_atoms": 0.62, "density_g_per_cm3": 8.76, "volume_Å3_per_atom": 12.34, "magnetic_order": "none", "dimensions_of_bonding": 3, "is_polar": false, "nearest_neighbours_Å": {"Cu–Ga": 2.5, "Cu–Zn": 2.56}, "neighbours": {"Cu1": "3 Ga (1 at 2.51 and 2 at 2.57 Å), 8 Cu at 2.54 to 2.66 Å and 1 Zn at 2.58 Å [cuboctahedron]", "Cu2": "3 Zn (2 at 2.56 and 1 at 2.58 Å), 5 Cu (1 at 2.58, 2 at 2.65 and 2 at 2.66 Å) and 4 Ga (2 at 2.59, 1 at 2.61 and 1 at 2.63 Å) [cuboctahedron]", "Cu3": "3 Ga (1 at 2.50 and 2 at 2.59 Å) and 9 Cu at 2.53 to 2.63 Å [cuboctahedron]", "Zn": "8 Cu (4 at 2.56 and 4 at 2.58 Å) and 4 Ga at 2.71 Å [cuboctahedron]", "Ga": "10 Cu at 2.50 to 2.63 Å and 2 Zn at 2.71 Å [cuboctahedron]"}, "shortest_distances_of_other_pairs_Å": {"Zn–Zn": 3.75, "Ga–Ga": 3.75}, "lowest_mixture_of_other_formulas": [{"formula": "Cu3Ga", "space_group": "P6_3/mmc", "share_of_atoms": 0.518, "formation_energy_eV_per_atom": -0.105, "structure_is_from": "the Materials Project"}, {"formula": "Cu9Ga4", "space_group": "P-43m", "share_of_atoms": 0.301, "formation_energy_eV_per_atom": -0.118, "structure_is_from": "the Materials Project"}, {"formula": "Cu5Zn8", "space_group": "I-43m", "share_of_atoms": 0.181, "formation_energy_eV_per_atom": -0.126, "structure_is_from": "the Materials Project"}], "energy_above_that_mixture_meV_per_atom": 28}, "notes_on_the_results": {"notes": ["The relaxed crystal is itself among the listed phases, one from Alexandria.", "No lower state came from starting with parallel spins."]}, "run_times": {"relaxation_and_ground_state": ["The learned potential PET-MAD, first guess at the structure, which DFT may not use (9 atoms): 10 s on 4 vCPUs (AMD EPYC).", "r²SCAN single point, 2 runs (9 atoms): 12 s (80 k-points, spin-polarised) and 13 s (300 k-points, light settings) on 4 vCPUs (Intel Xeon).", "r²SCAN single point, 3 runs (9 atoms): from 6 s (300 k-points, spin-polarised, light settings) to 13 s (800 k-points) on 16 vCPUs (AMD EPYC), summing to 30 s.", "r²SCAN relaxation, 2 runs (9 atoms): 15 s (320 k-points, 8 steps) and 24 s (800 k-points, 4 steps) on 16 vCPUs (AMD EPYC).", "r²SCAN single point with band energies (9 atoms, 384 k-points, bands at 546 k-points): 21 s on 16 vCPUs (AMD EPYC).", "Together these used 26 vCPU-minutes."]}}